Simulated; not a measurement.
{"series": "The ions of TiCp(NMe2)ₙ, in the gas", "what_changes": "the number of NMe2 ligands, n", "about": "These values are gathered from the members' own records, and the series may have further members that aren't given here. A pair of members is compared in the methods that have both. The methods disagree on it if two put it in opposite orders, each by more than any stated margin, and it's otherwise too close to tell if one is within that margin. Signs are counted likewise. A percentage is null where the mean size is within the margin. Agreement between methods doesn't show that they're right.", "quantities": [{"quantity": "the vertical ionisation energy, in eV", "methods_and_checks": ["Single points in PySCF, in a triple-zeta basis with diffuse functions (quadruple zeta for CCSD(T)), on ωB97X-D3(BJ) structures, with a shared spin–orbit shift and, unless the value is vertical, zero-point energy. A member may never have been made. The check that follows covers only the members that are marked as within it. On 24 measured vertical ionisation energies of transition metals' compounds (d⁰ and d¹⁰ halides and oxides, metallocenes and two carbonyls), ωB97M-V is off by a mean of 0.22 eV (2.3%), which passes the limit of 5% that was set beforehand, as do its trends."], "members": [{"member": "TiCp", "note": "The doublet of TiCp lies too close to its quartet to be sure of its spin.", "ωB97M-V": 5.48, "PBE0-D3(BJ)": 5.58, "r²SCAN-D4": 5.6, "B2GP-PLYP-D3(BJ)": 5.58, "CCSD(T)": 5.68}, {"member": "TiCp(NMe2)", "ωB97M-V": 5.86, "PBE0-D3(BJ)": 5.83, "r²SCAN-D4": 5.84, "B2GP-PLYP-D3(BJ)": 5.74, "CCSD(T)": 5.84}, {"member": "TiCp(NMe2)3", "ωB97M-V": 7.05, "PBE0-D3(BJ)": 6.74, "r²SCAN-D4": 6.57, "B2GP-PLYP-D3(BJ)": 6.94}], "agreement": {"margin": 0.05, "all methods": {"on_each_member's_sign": {"agree": 3, "disagree": 0}, "on_each_pair's_order": {"agree": 3, "disagree": 0}}, "PBE0-D3(BJ) against ωB97M-V": {"on_each_member's_sign": {"agree": 3, "disagree": 0}, "on_each_pair's_order": {"agree": 3, "disagree": 0}, "mean_difference": -0.08, "mean_absolute_difference_as_percent_of_the_mean_size": 2.4, "mean_absolute_difference_in_changes_between_members_as_percent_of_their_mean_size": 26.1}, "r²SCAN-D4 against ωB97M-V": {"on_each_member's_sign": {"agree": 3, "disagree": 0}, "on_each_pair's_order": {"agree": 3, "disagree": 0}, "mean_difference": -0.127, "mean_absolute_difference_as_percent_of_the_mean_size": 3.4, "mean_absolute_difference_in_changes_between_members_as_percent_of_their_mean_size": 38.2}, "B2GP-PLYP-D3(BJ) against ωB97M-V": {"on_each_member's_sign": {"agree": 3, "disagree": 0}, "on_each_pair's_order": {"agree": 3, "disagree": 0}, "mean_difference": -0.0433, "mean_absolute_difference_as_percent_of_the_mean_size": 1.8, "mean_absolute_difference_in_changes_between_members_as_percent_of_their_mean_size": 14.0}, "CCSD(T) against ωB97M-V": {"on_each_member's_sign": {"agree": 2, "disagree": 0}, "on_each_pair's_order": {"agree": 1, "disagree": 0}, "mean_difference": 0.09, "mean_absolute_difference_as_percent_of_the_mean_size": 1.9, "mean_absolute_difference_in_changes_between_members_as_percent_of_their_mean_size": 57.9}}}, {"quantity": "the adiabatic ionisation energy, in eV", "methods_and_checks": ["Single points in PySCF, in a triple-zeta basis with diffuse functions (quadruple zeta for CCSD(T)), on ωB97X-D3(BJ) structures, with a shared spin–orbit shift and, unless the value is vertical, zero-point energy. A member may never have been made. Each ion has the lowest form that any start reached. Other isomers weren't searched for, and may lie lower. The check that follows covers only the members that are marked as within it. On 23 measured adiabatic ionisation energies of transition metals' compounds (small oxides, carbonyls, Cp compounds and three monofluorides), ωB97M-V is off by a mean of 0.22 eV (2.9%), which passes the limit of 5% that was set beforehand, as do its trends."], "members": [{"member": "TiCp", "note": "The doublet of TiCp lies too close to its quartet to be sure of its spin.", "ωB97M-V": 5.41, "PBE0-D3(BJ)": 5.5, "r²SCAN-D4": 5.53, "B2GP-PLYP-D3(BJ)": 5.52, "CCSD(T)": 5.58}, {"member": "TiCp(NMe2)", "ωB97M-V": 5.62, "PBE0-D3(BJ)": 5.57, "r²SCAN-D4": 5.57, "B2GP-PLYP-D3(BJ)": 5.5, "CCSD(T)": 5.56}, {"member": "TiCp(NMe2)3", "ωB97M-V": 6.55, "PBE0-D3(BJ)": 6.38, "r²SCAN-D4": 6.3, "B2GP-PLYP-D3(BJ)": 6.47}], "agreement": {"margin": 0.05, "all methods": {"on_each_member's_sign": {"agree": 3, "disagree": 0}, "on_each_pair's_order": {"agree": 2, "disagree": 0, "too_close_to_tell": 1}}, "PBE0-D3(BJ) against ωB97M-V": {"on_each_member's_sign": {"agree": 3, "disagree": 0}, "on_each_pair's_order": {"agree": 3, "disagree": 0}, "mean_difference": -0.0433, "mean_absolute_difference_as_percent_of_the_mean_size": 1.8, "mean_absolute_difference_in_changes_between_members_as_percent_of_their_mean_size": 22.8}, "r²SCAN-D4 against ωB97M-V": {"on_each_member's_sign": {"agree": 3, "disagree": 0}, "on_each_pair's_order": {"agree": 2, "disagree": 0, "too_close_to_tell": 1}, "mean_difference": -0.06, "mean_absolute_difference_as_percent_of_the_mean_size": 2.4, "mean_absolute_difference_in_changes_between_members_as_percent_of_their_mean_size": 32.5}, "B2GP-PLYP-D3(BJ) against ωB97M-V": {"on_each_member's_sign": {"agree": 3, "disagree": 0}, "on_each_pair's_order": {"agree": 2, "disagree": 0, "too_close_to_tell": 1}, "mean_difference": -0.03, "mean_absolute_difference_as_percent_of_the_mean_size": 1.8, "mean_absolute_difference_in_changes_between_members_as_percent_of_their_mean_size": 20.2}, "CCSD(T) against ωB97M-V": {"on_each_member's_sign": {"agree": 2, "disagree": 0}, "on_each_pair's_order": {"agree": 0, "disagree": 0, "too_close_to_tell": 1}, "mean_difference": 0.055, "mean_absolute_difference_as_percent_of_the_mean_size": 2.1, "mean_absolute_difference_in_changes_between_members_as_percent_of_their_mean_size": 109.5}}}, {"quantity": "the adiabatic electron affinity, in eV", "methods_and_checks": ["Single points in PySCF, in a triple-zeta basis with diffuse functions (quadruple zeta for CCSD(T)), on ωB97X-D3(BJ) structures, with a shared spin–orbit shift and, unless the value is vertical, zero-point energy. A member may never have been made. Each ion has the lowest form that any start reached. Other isomers weren't searched for, and may lie lower. The check that follows covers only the members that are marked as within it. On 36 measured adiabatic electron affinities of transition metals' compounds (mostly oxides and carbonyls, with only two halides), ωB97M-V is off by a mean of 0.20 eV (9.8%), which passes the limit of 12% that was set beforehand, as do its trends."], "members": [{"member": "TiCp", "note": "The methods disagree on the spin of TiCp⁻: the quintet is lower in PBE0-D3(BJ) and r²SCAN-D4, by up to 0.15 eV. The relaxed TiCp⁻ is taken as the triplet in every method. The doublet of TiCp lies too close to its quartet to be sure of its spin. Its own record has more doubts.", "ωB97M-V": 0.54, "PBE0-D3(BJ)": 0.33, "r²SCAN-D4": 0.38, "B2GP-PLYP-D3(BJ)": 0.44, "CCSD(T)": 0.59}, {"member": "TiCp(NMe2)", "note": "The methods disagree on the spin of TiCp(NMe2)⁻: the doublet is lower in ωB97M-V, by up to 0.03 eV. The relaxed TiCp(NMe2)⁻ is taken as the quartet in every method. TiCp(NMe2)⁻ holds its electron so weakly that more diffuse functions might bind it markedly more.", "ωB97M-V": 0.02, "PBE0-D3(BJ)": 0.22, "r²SCAN-D4": 0.28, "B2GP-PLYP-D3(BJ)": 0.09}, {"member": "TiCp(NMe2)3", "ωB97M-V": 0.77, "PBE0-D3(BJ)": 0.61, "r²SCAN-D4": 0.41, "B2GP-PLYP-D3(BJ)": 0.28}], "agreement": {"margin": 0.05, "all methods": {"on_each_member's_sign": {"agree": 2, "disagree": 0, "too_close_to_tell": 1}, "on_each_pair's_order": {"agree": 2, "disagree": 1}}, "PBE0-D3(BJ) against ωB97M-V": {"on_each_member's_sign": {"agree": 2, "disagree": 0, "too_close_to_tell": 1}, "on_each_pair's_order": {"agree": 3, "disagree": 0}, "mean_difference": -0.0567, "mean_absolute_difference_as_percent_of_the_mean_size": 42.9, "mean_absolute_difference_in_changes_between_members_as_percent_of_their_mean_size": 54.7}, "r²SCAN-D4 against ωB97M-V": {"on_each_member's_sign": {"agree": 2, "disagree": 0, "too_close_to_tell": 1}, "on_each_pair's_order": {"agree": 2, "disagree": 0, "too_close_to_tell": 1}, "mean_difference": -0.0867, "mean_absolute_difference_as_percent_of_the_mean_size": 58.6, "mean_absolute_difference_in_changes_between_members_as_percent_of_their_mean_size": 82.7}, "B2GP-PLYP-D3(BJ) against ωB97M-V": {"on_each_member's_sign": {"agree": 2, "disagree": 0, "too_close_to_tell": 1}, "on_each_pair's_order": {"agree": 2, "disagree": 1}, "mean_difference": -0.173, "mean_absolute_difference_as_percent_of_the_mean_size": 49.6, "mean_absolute_difference_in_changes_between_members_as_percent_of_their_mean_size": 74.7}}}, {"quantity": "the peak of the total cross section for ionisation by electrons, in Å²", "methods_and_checks": ["The binary-encounter-Bethe (BEB) model, on PySCF's Hartree–Fock orbitals with its threshold moved to DFT's ionisation energy, or on G₀W₀'s levels from ωB97X-D3(BJ). Both have core potentials beyond Ne. On 1 measured peak cross section of a transition metal's compound, BEB on Hartree–Fock's levels is off by 0.30 Å² (2.0%), but that is too few to judge."], "members": [{"member": "TiCp", "note": "The doublet of TiCp lies too close to its quartet to be sure of its spin.", "BEB on Hartree–Fock's levels": 15.2, "BEB on G₀W₀'s levels": 16.9}, {"member": "TiCp(NMe2)", "BEB on Hartree–Fock's levels": 22.8, "BEB on G₀W₀'s levels": 26.1}, {"member": "TiCp(NMe2)3", "BEB on Hartree–Fock's levels": 37.7, "BEB on G₀W₀'s levels": 43.9}], "agreement": {"BEB on G₀W₀'s levels against BEB on Hartree–Fock's levels": {"on_each_member's_sign": {"agree": 3, "disagree": 0}, "on_each_pair's_order": {"agree": 3, "disagree": 0}, "mean_difference": 3.73, "mean_absolute_difference_as_percent_of_the_mean_size": 14.8, "mean_absolute_difference_in_changes_between_members_as_percent_of_their_mean_size": 20.0}}}, {"quantity": "the mean static electronic polarisability, in Å³", "methods_and_checks": ["ωB97M-V without its VV10 term, in PySCF, with all electrons in x2c-TZVPPall and diffuse functions. The polarisability is the electronic part alone, from the dipole in small static fields. The check that follows covers only the members that are marked as within it. On 16 measured polarisabilities (of hydrides, halides, three metallocenes and OsO4), ωB97M-V is off by a mean of 0.31 Å³ (3.6%), which passes the limit of 6% that was set beforehand, as do its trends."], "members": [{"member": "TiCp", "note": "It has no value, since the dipole didn't change linearly with the field. The doublet of TiCp lies too close to its quartet to be sure of its spin."}, {"member": "TiCp(NMe2)", "ωB97M-V": 18.8}, {"member": "TiCp(NMe2)3", "ωB97M-V": 29.5}]}]}